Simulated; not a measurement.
{"material": "monolayer WSSe (S side down) on CoSi₂(111)", "family": "contacts to monolayer semiconductors", "design": {"channel": "S-down-WSSe", "contact": "CoSi2", "face": null}, "system": "monolayer WSSe (S side down) on CoSi₂(111)", "channel": "WSSe (S side down)", "contact": "CoSi₂", "contact_structure": "fluorite", "contact_face": "(111)", "method": "One unstrained sheet on a slab of the contact, relaxed in r²SCAN+rVV10 by our DFT code, with 0.1 eV of Gaussian smearing, from a structure that the learned potential PET-MAD had chosen and relaxed. The free sheet's HSE06 band edges, with spin–orbit shifts from r²SCAN in VASP, are placed by the electrostatic potential at the sheet's innermost atoms. The values are the cells' weighted mean.", "check_against_measurements": {"summary": "Against published spectra of 18 monolayers on clean conductors (such as those of Bruix et al.), hole barriers were 0.20 eV off (root mean square, and 0.64 at worst), and the change from one channel to another 0.13 eV off, while three monolayer transistors' electron barriers (Xing et al. and Liu et al.) were 0.16 to 0.63 eV under the calculated ones. The change from one contact to another is much less sure: in those spectra it was 0.23 eV off, no better than predicting no change (0.20), and in devices, mostly of thicker flakes that were calculated as one sheet, it was 0.34 eV off against 0.42, a gain that rests on one laboratory's series, with only 5 of 14 large calculated changes measured at half their size or more. One more measured contact gave no result, as its relaxation didn't settle. A later comparison, with one spectrum each of MoSSe, WSSe, PtTe₂, phosphorene, arsenene and PbI₂ (such as that of Sakano et al.), was worse: their hole barriers were 0.38 eV off (0.73 for phosphorene), and a change of channel 0.41 eV, against 0.73 for predicting none. Beyond those, only the dichalcogenides of Mo and W, PtSe₂, InSe and GaSe were compared. The other properties, the metallic compounds and most of the other contacts weren't.", "properties": {"electron barrier": {"bar": "missed, with an error of 0.23 eV in a change of contact in spectra, against 0.20 for predicting no change, though it met the bar in devices and, over all the spectra, for a change of channel", "least_change_taken_as_resolved": "0.45 eV"}, "hole barrier": {"bar": "missed, with an error of 0.23 eV in a change of contact in spectra, against 0.20 for predicting no change, though it met the bar in devices and, over all the spectra, for a change of channel", "least_change_taken_as_resolved": "0.45 eV"}}, "failed": {"a barrier's change between two contacts, against spectra": "an error in a change of 0.23 eV, against a bar of 0.40 and 0.20 for predicting no change, though it beat that against devices"}}, "limits": "This is an ideal, clean and static contact to an undoped sheet, unlike a metal that is evaporated straight onto one. The free sheet's edges are moved rigidly, which leaves out the contact's screening of the gap and the mixing of their states. Barriers read from transistors can be far lower. Only pure Fe, Co and Ni have spin, and no charge density wave is looked for, though a contact's free top layer can relax into one. The sheet can shift one thin slab's work function by up to about 0.3 eV.", "notes": ["its edges are moved with the potential at its middle, so once carriers enter a band that lies on one side, the barriers can be off by about 0.3 eV"], "definitions": "The electron barrier is the sheet's conduction edge less the Fermi level, and the hole barrier the Fermi level less its valence edge. The spacing is between the two facing planes of atoms. The work of separation parts the two without letting either relax.", "free_sheet": {"structure": "Janus 2H", "lattice_A": [3.233, 3.233], "ionisation_energy_eV": 5.964, "electron_affinity_eV": 4.034}, "values": {"electron_barrier_eV": 1.07, "hole_barrier_eV": 0.86, "work_function_of_slab_underside_eV": 5.287, "vacuum_level_change_on_adding_sheet_eV": -0.877, "rigid_work_of_separation_J_per_m2": 0.375, "spacing_between_outer_planes_A": 3.097}, "cells": [{"contact_thickness": "9 planes", "contact_strains": [-0.0052, -0.0052], "area_A2": 36.21, "weight": 0.5, "values": {"electron_barrier_eV": 1.12, "hole_barrier_eV": 0.81, "work_function_of_slab_underside_eV": 5.351, "vacuum_level_change_on_adding_sheet_eV": -0.888, "rigid_work_of_separation_J_per_m2": 0.372, "spacing_between_outer_planes_A": 3.086}, "largest_force_eV_per_A": 0.008, "structure_from_learned_potential": {"cell_A": [[6.466, 0.0, 0.0], [-3.233, 5.6, 0.0], [0.0, 0.0, 27.946]], "symbols": ["W", "S", "Se", "W", "S", "Se", "W", "S", "Se", "W", "S", "Se", "Si", "Si", "Si", "Co", "Co", "Co", "Si", "Si", "Si", "Si", "Si", "Si", "Co", "Co", "Co", "Si", "Si", "Si", "Si", "Si", "Si", "Co", "Co", "Co", "Si", "Si", "Si"], "positions_A": [[3.269, 5.492, 19.25], [3.273, 7.356, 17.721], [3.27, 7.36, 20.946], [1.653, 8.291, 19.246], [1.653, 10.155, 17.72], [1.653, 10.158, 20.946], [6.5, 5.493, 19.245], [6.503, 7.36, 17.713], [6.502, 7.359, 20.945], [4.886, 8.292, 19.245], [4.885, 10.16, 17.722], [4.884, 10.159, 20.946], [0.0, -0.003, 14.443], [3.233, 1.862, 14.47], [-0.002, 3.73, 14.444], [2.158, 3.722, 13.83], [-1.077, 5.598, 13.828], [-1.083, 1.861, 13.828], [1.076, 1.862, 13.039], [-2.155, 3.729, 13.039], [1.078, 5.592, 13.04], [2.155, 3.733, 11.533], [-1.078, 5.6, 11.533], [5.388, 1.867, 11.533], [1.078, 1.867, 10.739], [-2.155, 3.733, 10.739], [1.078, 5.6, 10.739], [0.0, 0.0, 9.938], [3.233, 1.867, 9.938], [0.0, 3.733, 9.938], [1.078, 1.867, 8.428], [4.311, 3.733, 8.428], [4.311, 0.0, 8.428], [0.0, 0.0, 7.63], [3.233, 1.867, 7.63], [0.0, 3.733, 7.63], [2.155, 3.733, 7.0], [-1.078, 5.6, 7.0], [5.388, 1.867, 7.0]]}, "structure_after_dft": {"cell_A": [[6.466, 0.0, 0.0], [-3.233, 5.6, 0.0], [0.0, 0.0, 27.946]], "symbols": ["W", "S", "Se", "W", "S", "Se", "W", "S", "Se", "W", "S", "Se", "Si", "Si", "Si", "Co", "Co", "Co", "Si", "Si", "Si", "Si", "Si", "Si", "Co", "Co", "Co", "Si", "Si", "Si", "Si", "Si", "Si", "Co", "Co", "Co", "Si", "Si", "Si"], "positions_A": [[3.271, 5.497, 19.152], [3.278, 7.363, 17.617], [3.275, 7.364, 20.849], [1.658, 8.293, 19.148], [1.651, 10.157, 17.617], [1.654, 10.16, 20.849], [6.5, 5.496, 19.148], [6.504, 7.364, 17.619], [6.504, 7.363, 20.847], [4.89, 8.301, 19.148], [4.885, 10.169, 17.618], [4.885, 10.166, 20.849], [0.001, 0.001, 14.518], [3.234, 1.864, 14.554], [-0.003, 3.731, 14.523], [2.158, 3.726, 13.868], [-1.074, 5.605, 13.863], [-1.086, 1.866, 13.862], [1.076, 1.867, 13.08], [-2.155, 3.734, 13.08], [1.078, 5.596, 13.081], [2.155, 3.733, 11.578], [-1.078, 5.6, 11.578], [5.388, 1.867, 11.578], [1.078, 1.867, 10.781], [-2.155, 3.733, 10.781], [1.078, 5.6, 10.781], [0.0, 0.0, 9.976], [3.233, 1.867, 9.976], [0.0, 3.733, 9.976], [1.078, 1.867, 8.479], [4.311, 3.733, 8.479], [4.311, 0.0, 8.479], [0.0, 0.0, 7.688], [3.233, 1.867, 7.688], [0.0, 3.733, 7.688], [2.155, 3.733, 7.015], [-1.078, 5.6, 7.015], [5.388, 1.867, 7.015]]}}, {"contact_thickness": "12 planes", "contact_strains": [-0.0052, -0.0052], "area_A2": 36.21, "weight": 0.5, "values": {"electron_barrier_eV": 1.02, "hole_barrier_eV": 0.91, "work_function_of_slab_underside_eV": 5.224, "vacuum_level_change_on_adding_sheet_eV": -0.867, "rigid_work_of_separation_J_per_m2": 0.378, "spacing_between_outer_planes_A": 3.107}, "largest_force_eV_per_A": 0.019, "structure_from_learned_potential": {"cell_A": [[6.466, 0.0, 0.0], [-3.233, 5.6, 0.0], [0.0, 0.0, 31.028]], "symbols": ["W", "S", "Se", "W", "S", "Se", "W", "S", "Se", "W", "S", "Se", "Si", "Si", "Si", "Co", "Co", "Co", "Si", "Si", "Si", "Si", "Si", "Si", "Co", "Co", "Co", "Si", "Si", "Si", "Si", "Si", "Si", "Co", "Co", "Co", "Si", "Si", "Si", "Si", "Si", "Si", "Co", "Co", "Co", "Si", "Si", "Si"], "positions_A": [[3.268, 5.492, 22.332], [3.272, 7.357, 20.804], [3.269, 7.36, 24.028], [1.651, 8.292, 22.328], [1.652, 10.156, 20.803], [1.652, 10.158, 24.028], [6.499, 5.494, 22.328], [6.502, 7.36, 20.796], [6.501, 7.36, 24.028], [4.884, 8.293, 22.328], [4.884, 10.161, 20.805], [4.883, 10.16, 24.028], [-0.001, -0.003, 17.52], [3.232, 1.862, 17.545], [-0.002, 3.73, 17.521], [2.157, 3.722, 16.908], [-1.077, 5.598, 16.905], [-1.084, 1.861, 16.905], [1.075, 1.861, 16.118], [-2.156, 3.728, 16.118], [1.077, 5.592, 16.119], [2.155, 3.733, 14.611], [-1.078, 5.6, 14.611], [5.388, 1.867, 14.611], [1.078, 1.867, 13.824], [-2.155, 3.733, 13.824], [1.078, 5.6, 13.824], [0.0, 0.0, 13.035], [3.233, 1.867, 13.035], [0.0, 3.733, 13.035], [1.078, 1.867, 11.52], [4.311, 3.733, 11.52], [4.311, 0.0, 11.52], [0.0, 0.0, 10.732], [3.233, 1.867, 10.732], [0.0, 3.733, 10.732], [2.155, 3.733, 9.938], [-1.078, 5.6, 9.938], [5.388, 1.867, 9.938], [0.0, 0.0, 8.427], [3.233, 1.867, 8.427], [0.0, 3.733, 8.427], [2.155, 3.733, 7.629], [-1.078, 5.6, 7.629], [5.388, 1.867, 7.629], [1.078, 1.867, 7.0], [4.311, 3.733, 7.0], [4.311, 0.0, 7.0]]}, "structure_after_dft": {"cell_A": [[6.466, 0.0, 0.0], [-3.233, 5.6, 0.0], [0.0, 0.0, 31.028]], "symbols": ["W", "S", "Se", "W", "S", "Se", "W", "S", "Se", "W", "S", "Se", "Si", "Si", "Si", "Co", "Co", "Co", "Si", "Si", "Si", "Si", "Si", "Si", "Co", "Co", "Co", "Si", "Si", "Si", "Si", "Si", "Si", "Co", "Co", "Co", "Si", "Si", "Si", "Si", "Si", "Si", "Co", "Co", "Co", "Si", "Si", "Si"], "positions_A": [[3.27, 5.497, 22.227], [3.278, 7.363, 20.692], [3.274, 7.364, 23.924], [1.658, 8.293, 22.223], [1.649, 10.157, 20.692], [1.653, 10.16, 23.924], [6.498, 5.495, 22.223], [6.503, 7.364, 20.694], [6.503, 7.363, 23.92], [4.888, 8.302, 22.223], [4.884, 10.17, 20.693], [4.884, 10.166, 23.924], [0.001, 0.001, 17.572], [3.234, 1.864, 17.61], [-0.003, 3.732, 17.575], [2.158, 3.726, 16.91], [-1.075, 5.604, 16.907], [-1.085, 1.866, 16.906], [1.076, 1.866, 16.144], [-2.155, 3.734, 16.144], [1.078, 5.597, 16.145], [2.155, 3.733, 14.623], [-1.078, 5.6, 14.623], [5.388, 1.867, 14.623], [1.078, 1.867, 13.84], [-2.155, 3.733, 13.84], [1.078, 5.6, 13.84], [0.0, 0.0, 13.086], [3.233, 1.867, 13.086], [0.0, 3.733, 13.086], [1.078, 1.867, 11.54], [4.311, 3.733, 11.54], [4.311, 0.0, 11.54], [0.0, 0.0, 10.786], [3.233, 1.867, 10.786], [0.0, 3.733, 10.786], [2.155, 3.733, 9.995], [-1.078, 5.6, 9.995], [5.388, 1.867, 9.995], [0.0, 0.0, 8.481], [3.233, 1.867, 8.481], [0.0, 3.733, 8.481], [2.155, 3.733, 7.709], [-1.078, 5.6, 7.709], [5.388, 1.867, 7.709], [1.078, 1.867, 7.029], [4.311, 3.733, 7.029], [4.311, 0.0, 7.029]]}}], "notes_on_the_results": {"notes": ["the sheet is polar, so its ionisation energy and affinity are those of the side that faces the contact; on the free sheet's far side the vacuum level differs from that side's by −0.71 eV, in r²SCAN"]}, "run_times": ["starting structure from the learned potential PET-MAD, 2 runs (39 to 48 atoms): 26 to 38 s each on 16 vCPUs (AMD EPYC).", "r²SCAN+rVV10 relaxation in our DFT code, 2 runs (39 to 48 atoms): 196 to 334 s each on 16 vCPUs (AMD EPYC, Intel Xeon).", "r²SCAN+rVV10 single point in our DFT code, 2 runs (39 to 48 atoms): 103 to 123 s each on 16 vCPUs (AMD EPYC).", "r²SCAN+rVV10 single points on the whole and its two parts in our DFT code, 2 runs (39 to 48 atoms): 110 to 116 s each on 16 vCPUs (Intel Xeon)."]}